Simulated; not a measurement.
{"formula": "ZnSnSbP", "space_group": "Cc", "property": "relaxed structure and formation energy", "method": {"name": "r²SCAN+rVV10", "program": "dft", "known_error": "On compounds with a large volume per atom in our tests, it missed measured formation enthalpies by 0.06 eV per atom and volumes by 1.7% on average."}, "notes": ["A learned potential took the relaxation's first steps, and DFT finished it. No distortion of lower symmetry was looked for, except any that an order of spins or orbitals brings, so the crystal may be unstable against one.", "The values with spin–orbit coupling rest on a further run, with no atom moved. All the others leave it out.", "The hull is built from a list of measured and predicted phases of these elements, in the same method. Most of those were relaxed by a learned potential and then loosely by DFT, which in a few left the potential's cell as it was.", "Our list of phases has no other structure of this formula, so none was compared.", "Without spin–orbit coupling, a narrow gap in r²SCAN+rVV10 of a compound of Sb, Te, Hg or Tl can be too wide as well as too narrow."], "caution": "Some of these results are doubtful; see the notes after them.", "structure": {"cell": {"a": 8.429, "b": 8.43, "c": 7.268, "beta": 125.34}, "sites": [["Zn", "4a", 0, 0.1494, 0], ["Sn", "4a", 0.0377, 0.3885, 0.5006], ["Sb", "4a", 0.1315, 0.1097, 0.7513], ["P", "4a", 0.1564, 0.3652, 0.2498]], "relaxed_in": "r²SCAN+rVV10", "before_relaxation": {"source": "a calculated one from the Open Quantum Materials Database", "space_group": "Cc", "cell": {"a": 8.539, "b": 8.543, "c": 7.35, "beta": 125.21}, "sites": [["Zn", "4a", 0, 0.1479, 0], ["Sn", "4a", 0.0386, 0.3907, 0.5], ["Sb", "4a", 0.1323, 0.1109, 0.7507], ["P", "4a", 0.1574, 0.3636, 0.2492]]}}, "values": {"formation_energy_eV_per_atom": -0.15, "energy_above_hull_meV_per_atom": 24, "cohesive_energy_eV_per_atom": 3.02, "band_gap_eV": 0.59, "gap_is_direct": true, "least_direct_gap_eV": 0.59, "density_g_per_cm3": 5.31, "volume_Å3_per_atom": 26.33, "magnetic_order": "none", "formation_energy_with_spin_orbit_eV_per_atom": -0.149, "band_gap_with_spin_orbit_eV": 0.53, "least_direct_gap_with_spin_orbit_eV": 0.53, "dimensions_of_bonding": 3, "is_polar": true, "nearest_neighbours_Å": {"Zn–P": 2.36, "Sn–P": 2.54, "Zn–Sb": 2.63}, "neighbours": {"Zn": "2 P at 2.36 and 2.37 Å (121° apart) and 2 Sb at 2.63 and 2.64 Å", "Sn": "2 P at 2.54 and 2.55 Å and 2 Sb at 2.79 and 2.80 Å", "Sb": "2 Zn at 2.63 and 2.64 Å and 2 Sn at 2.79 and 2.80 Å", "P": "2 Zn at 2.36 and 2.37 Å and 2 Sn at 2.54 and 2.55 Å [PZn₂Sn₂ tetrahedron, angles 105 to 116°]"}, "shortest_distances_of_other_pairs_Å": {"Zn–Sn": 3.91}, "lowest_mixture_of_other_formulas": [{"formula": "ZnSnP2", "space_group": "I-42d", "share_of_atoms": 0.5, "formation_energy_eV_per_atom": -0.266, "structure_is_from": "the Materials Project"}, {"formula": "ZnSnSb2", "space_group": "I-42d", "share_of_atoms": 0.5, "formation_energy_eV_per_atom": -0.083, "structure_is_from": "the Materials Project"}], "energy_above_that_mixture_meV_per_atom": 24}, "notes_on_the_results": {"notes": ["With a gap as narrow as this crystal's, r²SCAN+rVV10 can put the wrong valley lowest, as it does in Ge.", "The formation energy is relative to hcp Zn, grey Sn, rhombohedral Sb and black P (measured enthalpies start from red P or else from white P, which lies higher).", "No moments survive from a start with parallel spins.", "The band gap is direct, at Γ."]}, "run_times": {"relaxation_and_ground_state": ["The learned potential PET-MAD, first guess at the structure, which DFT may not use (8 atoms): 12 s on 4 vCPUs (Intel Xeon).", "r²SCAN+rVV10 single point, 3 runs (8 atoms): from 13 s (60 k-points) to 34 s (48 k-points, spin-polarised) on 4 vCPUs, summing to 80 s.", "r²SCAN+rVV10 single point (8 atoms, 256 k-points): 12 s on 16 vCPUs (AMD EPYC).", "r²SCAN+rVV10 relaxation (8 atoms, 100 k-points, 6 steps): 42 s on 16 vCPUs (AMD EPYC).", "r²SCAN+rVV10 single point with band energies (8 atoms, 120 k-points, bands at 172 k-points): 26 s on 16 vCPUs (AMD EPYC).", "r²SCAN+rVV10 single point with band energies (8 atoms, 120 k-points, bands at 15 k-points): 19 s on 4 vCPUs (AMD EPYC).", "r²SCAN+rVV10+SOC single point with band energies (8 atoms, 60 k-points, bands at 9 k-points): 28 s on 16 vCPUs (AMD EPYC).", "Together these used 36 vCPU-minutes."]}}